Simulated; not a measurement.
{"formula": "MgZnSi2As4", "space_group": "I-4", "property": "dielectric response", "method": {"name": "r²SCAN perturbation theory, at 0 K", "program": "dft", "known_error": "In our tests against measurements, in r²SCAN, electronic permittivities of main-group and closed-shell compounds were typically 4% too high (65 crystals), and static ones under 20 were 4% off (85, mostly measured at room temperature)."}, "notes": ["In our tests on crystals that have gaps under 1.5 eV and no Pb or Bi, the electronic permittivity was up to 40% off.", "The indices and the reflectance, at normal incidence, hold well below the gap and above the vibrations, and the polarisability is by Clausius and Mossotti's relation. A single permittivity is a mean over directions, and the single index and the reflectance follow from the mean electronic permittivity. The principal indices are listed lowest first, and the birefringence is their spread.", "Tensors have x along a and y in the plane of a and b, and a Born tensor is that of the atom at its site's listed position, with a row for each direction of the field. An element's sites are numbered in the structure's order.", "The listed frequencies are harmonic, at Γ and transverse, with each degenerate set given once. Stability away from Γ wasn't calculated.", "The static permittivity is for a cell that keeps its shape, so it leaves out any part from a piezoelectric strain.", "The remaining notes are on the crystal's structure and ground state.", "The gap in r²SCAN is typically 20 to 30% too narrow, by our tests."], "caution": "Some of these results are doubtful; see the notes after them.", "structure": {"cell": {"a": 5.742, "c": 10.893}, "sites": [["Mg", "2a", 0, 0, 0], ["Zn", "2c", 0, 0.5, 0.25], ["Si", "2b", 0, 0, 0.5], ["Si", "2d", 0, 0.5, 0.75], ["As", "8g", 0.2253, 0.2425, 0.6282]], "relaxed_in": "r²SCAN", "starting_structure": "a calculated one from the Open Quantum Materials Database"}, "values": {"static_permittivity": 11.9, "electronic_permittivity": 9.9, "ionic_permittivity": 1.95, "refractive_index": 3.15, "principal_refractive_indices": [3.133, 3.133, 3.172], "birefringence": 0.039, "reflectance_below_the_gap": 0.268, "electronic_polarisability_Å3_per_formula_unit": 32.1, "static_permittivity_tensor": [[11.9, 0, 0], [0, 11.9, 0], [0, 0, 11.8]], "electronic_permittivity_tensor": [[9.81, 0, 0], [0, 9.81, 0], [0, 0, 10.1]], "born_charges_e": [{"site": "Mg", "mean": 1.84, "tensor": [[1.9, 0.16, 0], [-0.16, 1.9, 0], [0, 0, 1.71]]}, {"site": "Zn", "mean": 1.95, "tensor": [[2.18, -0.12, 0], [0.12, 2.18, 0], [0, 0, 1.5]]}, {"site": "Si1", "mean": 1.98, "tensor": [[1.73, -0.2, 0], [0.2, 1.73, 0], [0, 0, 2.48]]}, {"site": "Si2", "mean": 2.02, "tensor": [[2.13, 0.5, 0], [-0.5, 2.13, 0], [0, 0, 1.8]]}, {"site": "As", "mean": -1.95, "tensor": [[-1.92, 0.07, 0.08], [0.24, -2.05, -0.11], [0.01, 0.04, -1.87]]}], "infrared_active_frequencies_cm-1": [80, 108, 132, 136, 201, 223, 307, 307, 368, 371, 392, 392], "permittivity_that_each_adds": [0.04, 0.01, 0.0, 0.07, 0.41, 0.12, 0.14, 0.27, 0.25, 0.08, 0.49, 0.05], "other_optical_frequencies_cm-1": [186, 197, 221], "highest_polar_longitudinal_frequency_cm-1": 408}, "ground_state": {"method": "r²SCAN", "program": "dft", "energy_above_hull_meV_per_atom": 14, "magnetic_order": "none"}, "notes_on_the_results": {"notes": ["The k-mesh may be coarse for the vibrations. It wasn't refined further, since a small error in their forces would change the static permittivity by under 4%.", "The least direct gap is only 1.49 eV in r²SCAN, whose gaps are usually too narrow, so the electronic permittivity and the figures that follow from it may be too large. In our tests r²SCAN's ε∞ was 7% above measurement in GaAs, but 29% in Cu₂O, whose band edge has d states.", "Of the 1.95 that the ions add to the mean permittivity, 0.49 comes from the vibration at 392 cm⁻¹ (kinetic energy 80% Si and 20% As), 0.41 from that at 201 cm⁻¹ (49% Zn and 47% As) and 0.27 from that at 307 cm⁻¹ (79% Mg and 18% As). The polar vibrations' mean frequency, weighted by what each adds and taken over inverse squares, is 265 cm⁻¹. That leaves out those under 136 cm⁻¹, which together add only 0.06.", "The lowest optical vibration's kinetic energy is 60% As, 26% Zn and 10% Mg, and the highest one's 91% Si."]}, "run_times": {"this_property": ["r²SCAN DFPT Γ-point phonons, permittivity and Born charges with their ground state (8 atoms, 128 k-points, 128-point k-mesh for the density and further k-points of its own for the field's response): 58 s on 16 vCPUs (AMD EPYC)."]}}